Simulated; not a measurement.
{"formula": "ZrTiO4", "space_group": "P2_12_12", "property": "refractive index and optical absorption", "method": {"name": "r²SCAN by independent particles, moved to HSE06's gap, without excitons, local fields, phonons or spin–orbit coupling", "program": "dft", "known_error": "In our tests on 54 crystals with direct gaps over 1.2 eV, it missed the refractive index measured below the gap by 3% on average, while Abbe numbers were about a quarter too high, and absorption near the edge was often only half the measured."}, "notes": ["The onsets share the error of HSE06's gap. In our tests on 35 oxides of early transition metals to which it gave over 4 eV, HSE06's gap was always wider than the measured one, mostly an edge of absorption, by 1.0 eV on average.", "The remaining notes are on the crystal's structure and ground state.", "In a wide-gap oxide of Ti, V, Nb, Ta, Mo or W, the gap in r²SCAN is typically 0 to 15% below the measured edge of absorption, by our tests."], "structure": {"cell": {"a": 4.738, "b": 5.096, "c": 5.648}, "sites": [["Zr", "2a", 0, 0, 0.0769], ["Ti", "2b", 0, 0.5, 0.4305], ["O", "4c", 0.2169, 0.6607, 0.1493], ["O", "4c", 0.2381, 0.1772, 0.375]], "relaxed_in": "r²SCAN", "starting_structure": "a calculated one from the Materials Project"}, "values": {"refractive_index_at_long_wavelengths": 2.24, "electronic_permittivity": 5.01, "refractive_index_at_589_nm": 2.31, "refractive_index_at_589_nm_by_polarisation": {"along a": 2.36, "along b": 2.33, "along c": 2.24}, "birefringence_at_long_wavelengths": 0.1, "birefringence_at_589_nm": 0.118, "abbe_number": 24, "onset_of_direct_absorption_at_1_per_μm_eV": 4.36, "onset_above_band_gap_eV": 0.01, "onset_of_direct_absorption_at_10_per_μm_eV": 4.65, "direct_absorption_at_589_nm_per_μm": 0, "efficiency_of_an_ideal_solar_cell_0.5_μm_thick_by_direct_absorption_percent": 0.0}, "measured": ["Measured on ZrTiO4 (Pbcn): refractive index 2.2 (film, at 500 nm)."], "ground_state": {"method": "r²SCAN", "program": "dft", "energy_above_hull_meV_per_atom": 56, "magnetic_order": "none"}, "notes_on_the_results": {"notes": ["Every transition is moved up by 1.20 eV, which makes the least direct gap 4.35 eV, as in HSE06. That is also its band gap.", "The transition across r²SCAN's least direct gap, at Γ, is weak: its Kane energy 2|p|²/m is 0.49 eV, as a mean over polarisations (1.5 along a, 0.00 along b and 0.00 along c). The first transition at that point whose mean Kane energy is 1 eV or more lies 1.45 eV higher.", "Some polarisation reaches 1 per μm at 4.35 eV, and at 4.51 eV all of them do, a spread of 0.16 eV. By axis, it is first reached at 4.35 eV along a, 4.43 eV along b and 4.51 eV along c.", "Up to 11 eV, the mean ε₂, smoothed by 0.1 eV, has peaks of 7.4 at 5.9 eV and 7.0 at 8.1 eV.", "The remaining notes are on the crystal's structure and ground state.", "Another structure of this formula, one from Alexandria in space group P2/c, lies 52 meV per atom below the crystal."]}, "run_times": {"this_property": ["HSE06 single point with band energies (12 atoms, 54 k-points, bands at 7 k-points): 31 s on 16 vCPUs (AMD EPYC).", "r²SCAN single point with independent-particle optics, 2 runs (12 atoms, 120 k-points): 16 s (1 k-point for the optics, 39 empty bands) and 2.1 min (53 empty bands, k·p interpolation between the k-points) on 4 vCPUs (AMD EPYC).", "Together these used 18 vCPU-minutes."]}}